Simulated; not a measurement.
{"material": "Au₃Cu on AlN(0001)", "family": "contacts to nitride semiconductors", "design": {"semiconductor": "AlN", "face": "(0001)", "contact": "Au3Cu"}, "name": "Au₃Cu on AlN(0001)", "semiconductor": "AlN", "semiconductor_face": "(0001)", "contact": "Au3Cu", "contact_structure": "relaxed from COD 1510492", "contact_space_group": "Pm-3m", "spin": "none, so any magnetic order is left out", "terminating_element": null, "segregated_element": null, "method": "Periodic cells of alternating semiconductor and contact, each with two interfaces and its own orientation of the contact, which takes the strain. The learned potential PET-MAD chose each cell's endings and arrangement. Our DFT code then relaxed all but the semiconductor's middle in r²SCAN (PAW, 480 eV). A barrier joins r²SCAN's Fermi level to the bulk's HSE06 band edges through the electrostatic potential in that middle, with spin–orbit coupling in the valence edge. It is the named face's, and the interface energy is the mean of that face's and the opposite one's. The interface energy is against the bulk semiconductor and the strained contact, whose strain energy is the learned potential's, at the chemical potentials given, which are in the middle of any range that is left free, and against the pure element for any added atoms. That with no reservoir has each cell at the potentials that favour it least, of those that the two crystals allow. A relaxation has settled once its forces are under 0.12 eV/Å and the next step promises under 0.03 eV, or once they are under 0.35 eV/Å and two steps have gained under 0.03 eV.", "check_against_measurements": {"summary": "This method failed its comparison with measurements on such contacts. Against published electron barriers of 13 contacts on GaN and AlN, it was 1.16 eV off (root mean square), though studies of n-type and p-type layers differ by more than that among themselves. Within one study, the difference between two contacts was 1.00 eV off, which is worse than the 0.42 eV of predicting none. AlGaN₂, BN, most compounds and interface energies are unchecked. That comparison came before the search was made to favour stoichiometric faces, and a rerun of most of its cases was still worse than predicting none. The calculated gaps of GaN and AlN are 3.15 and 5.61 eV, against a measured 3.43 (Liu et al., MRS Proceedings) and 6.02 (Physical Review B 82, 075208, 2010). So these values are this method's, and aren't known to be a real contact's.", "properties": {}}, "notes": ["on this polar face the barrier is rough, as the potential's slope in the semiconductor's middle is followed in a straight line to the face", "every interface is clean and at 0 K; the search lets the outer 3 to 4 Å of each crystal mix, which for a reactive metal can take up most or all of the contact, as that may be only 11 Å thick", "the search is short and can miss the lowest arrangement, and the barriers have no image lowering or band bending", "the k-mesh is shifted to leave out the zone's centre, so states at a band's very edge aren't sampled; a negative barrier means that the Fermi level lies in the band, and its size is rough", "VASP supplied the band edges' small steps from the k-mesh to the true extrema, and the spin–orbit shift", "in choosing the cells, any more or less N than a stoichiometric face has was priced at whichever end of the semiconductor's range of chemical potentials favours it least", "the search could add or remove outer atoms, so the element that meets the contact needn't be the one that usually ends this face"], "electron_barrier_eV": 2.2, "hole_barrier_eV": 3.41, "hse06_band_gap_eV": 5.61, "interface_energy_J_per_m2": 1.7, "interface_energy_with_no_reservoir_J_per_m2": 1.72, "values_are": "means over the cells", "cells_without_a_result": 0, "barrier_standard_error_eV": 0.16, "barrier_standard_error_is": "from the 0.27 eV by which such a contact's cells usually scatter", "chemical_potentials_against_the_elements_eV": {"Al": -1.63, "N": -1.63, "Au": -0.01, "Cu": -0.05}, "cells": [{"contact_face": "(100)", "contact_strains_percent": [-1.4, -5.1], "area_angstrom2": 75.2, "formula": "Al81Au59Cu20N81", "electron_barrier_eV": 2.27, "hole_barrier_eV": 3.33, "interface_energy_J_per_m2": 1.68, "rough_electron_barrier_at_the_opposite_face_eV": 4.52, "k_mesh": [6, 2, 1], "largest_force_eV_per_angstrom": 0.079, "relaxation_settled": true, "thickest_mixed_layer_angstrom": 0.0, "contact_atoms": 79, "contact_atoms_over_3.6_angstrom_from_the_semiconductors": 60, "structure_from_the_learned_potential": {"lattice_angstrom": [[0.0, 5.38, 0.0], [-13.977, -2.69, 0.0], [4.034, 2.892, 39.911]], "species": ["Au", "Au", "Au", "Au", "Au", "Au", "Au", "Au", "Au", "Au", "Au", "Au", "Au", "Cu", "Au", "Cu", "Cu", "Cu", "Cu", "N", "N", "N", "N", "N", "N", "N", "N", "N", "Al", "Al", "Al", "Al", "Al", "Al", "Al", "Al", "Al", "N", "N", "N", "N", "N", "N", "N", "N", "N", "Al", "Al", "Al", "Al", "Al", "Al", "Al", "Al", "Al", "N", "N", "N", "N", "N", "N", "N", "N", "N", "Al", "Al", "Al", "Al", "Al", "Al", "Al", "Al", "Al", "N", "N", "N", "N", "N", "N", "N", "N", "N", "Al", "Al", "Al", "Al", "Al", "Al", "Al", "Al", "Al", "N", "N", "N", "N", "N", "N", "N", "N", "N", "Al", "Al", "Al", "Al", "Al", "Al", "Al", "Al", "Al", "N", "N", "N", "N", "N", "N", "N", "N", "N", "Al", "Al", "Al", "Al", "Al", "Al", "Al", "Al", "Al", "N", "N", "N", "N", "N", "N", "N", "N", "N", "Al", "Al", "Al", "Al", "Al", "Al", "Al", "Al", "Al", "N", "N", "N", "N", "N", "N", "N", "N", "N", "Al", "Al", "Al", "Al", "Al", "Al", "Al", "Al", "Al", "N", "N", "N", "N", "N", "N", "N", "N", "N", "Al", "Al", "Al", "Al", "Al", "Al", "Al", "Al", "Al", "Au", "Au", "Au", "Au", "Au", "Au", "Au", "Au", "Au", "Au", "Au", "Au", "Au", "Au", "Au", "Cu", "Cu", "Cu", "Cu", "Cu", "Au", "Au", "Au", "Au", "Au", "Au", "Au", "Au", "Au", "Au", "Cu", "Au", "Cu", "Au", "Cu", "Au", "Cu", "Au", "Cu", "Au", "Au", "Au", "Au", "Au", "Au", "Au", "Au", "Au", "Au", "Au", "Cu", "Au", "Cu", "Au", "Cu", "Au", "Cu", "Au", "Cu", "Au"], "cartesian_positions_angstrom": [[-4.351, 1.332, -14.522], [-4.356, 4.042, -14.518], [-9.958, 1.347, -14.487], [-9.952, -1.347, -14.484], [-12.75, -1.357, -14.339], [-1.545, 1.319, -14.334], [-7.148, 1.337, -14.312], [-12.758, 1.336, -14.297], [-1.55, 4.013, -14.299], [-7.148, -1.347, -14.294], [-11.226, 2.706, -12.298], [-3.066, 0.009, -12.289], [-8.82, 0.024, -12.286], [-0.098, 0.097, -12.188], [-4.814, 2.692, -12.204], [-6.079, 0.013, -12.147], [-12.627, -0.069, -12.092], [-7.611, 2.669, -12.092], [-1.498, 2.609, -12.085], [-0.013, -0.004, -10.242], [-12.435, -0.005, -10.206], [-6.196, -0.004, -10.202], [-1.554, 2.682, -10.189], [-7.759, 2.684, -10.187], [-10.883, 2.685, -10.176], [-9.299, -0.004, -10.177], [-3.105, -0.005, -10.135], [-4.668, 2.685, -10.09], [-10.875, -0.89, -9.705], [-9.315, 1.798, -9.693], [-12.448, 1.785, -9.689], [-1.541, 4.471, -9.676], [-13.98, -0.913, -9.676], [-7.742, -0.909, -9.665], [-3.094, 1.793, -9.649], [-6.227, 1.772, -9.64], [-4.665, -0.89, -9.639], [-10.869, -0.893, -7.774], [-9.323, 1.795, -7.765], [-12.432, 1.791, -7.764], [-13.976, -0.904, -7.755], [-1.548, 4.479, -7.752], [-7.76, -0.9, -7.746], [-3.101, 1.792, -7.735], [-6.219, 1.785, -7.728], [-4.659, -0.895, -7.727], [-10.876, 2.692, -7.196], [-9.318, 0.001, -7.191], [-12.422, -0.002, -7.191], [-13.976, 2.687, -7.177], [-4.66, 2.685, -7.172], [-1.547, 2.688, -7.175], [-7.772, 2.687, -7.176], [-3.099, -0.003, -7.171], [-6.214, -0.004, -7.16], [-12.422, -0.0, -5.275], [-9.32, -0.0, -5.274], [-10.873, 2.69, -5.277], [-6.214, -0.004, -5.256], [-7.769, 2.688, -5.265], [-3.102, -0.004, -5.262], [-4.66, 2.686, -5.261], [0.002, -0.001, -5.267], [-1.549, 2.688, -5.265], [0.003, 1.792, -4.689], [-10.871, -0.898, -4.693], [-12.423, 1.792, -4.692], [-7.769, -0.898, -4.687], [-9.322, 1.792, -4.692], [-4.658, 4.48, -4.686], [-6.214, 1.792, -4.687], [-1.55, 4.481, -4.686], [-3.105, 1.791, -4.688], [0.0, 1.793, -2.781], [-10.871, -0.897, -2.781], [-12.424, 1.793, -2.781], [-7.765, -0.897, -2.781], [-9.318, 1.793, -2.781], [-4.659, 4.483, -2.781], [-6.212, 1.793, -2.781], [-1.553, 4.483, -2.781], [-3.106, 1.793, -2.781], [-12.424, 0.0, -2.193], [-9.318, 0.0, -2.193], [-10.871, 2.69, -2.193], [-6.212, 0.0, -2.193], [-7.765, 2.69, -2.193], [-3.106, 0.0, -2.193], [-4.659, 2.69, -2.193], [0.0, 0.0, -2.193], [-1.553, 2.69, -2.193], [-12.424, 0.0, -0.294], [-9.318, 0.0, -0.294], [-10.871, 2.69, -0.294], [-6.212, 0.0, -0.294], [-7.765, 2.69, -0.294], [-3.106, 0.0, -0.294], [-4.659, 2.69, -0.294], [0.0, 0.0, -0.294], [-1.553, 2.69, -0.294], [0.0, 1.793, 0.294], [-10.871, -0.897, 0.294], [-12.424, 1.793, 0.294], [-7.765, -0.897, 0.294], [-9.318, 1.793, 0.294], [-4.659, 4.483, 0.294], [-6.212, 1.793, 0.294], [-1.553, 4.483, 0.294], [-3.106, 1.793, 0.294], [0.0, 1.793, 2.193], [-10.871, -0.897, 2.193], [-12.424, 1.793, 2.193], [-7.765, -0.897, 2.193], [-9.318, 1.793, 2.193], [-4.659, 4.483, 2.193], [-6.212, 1.793, 2.193], [-1.553, 4.483, 2.193], [-3.106, 1.793, 2.193], [-12.424, 0.0, 2.781], [-9.318, 0.0, 2.781], [-10.871, 2.69, 2.781], [-6.212, 0.0, 2.781], [-7.765, 2.69, 2.781], [-3.106, 0.0, 2.781], [-4.659, 2.69, 2.781], [0.0, 0.0, 2.781], [-1.553, 2.69, 2.781], [-12.424, 0.0, 4.691], [-9.318, 0.0, 4.69], [-10.871, 2.69, 4.691], [-6.212, 0.0, 4.689], [-7.765, 2.69, 4.691], [-3.106, 0.0, 4.688], [-4.659, 2.69, 4.69], [0.0, 0.0, 4.689], [-1.553, 2.69, 4.69], [-0.0, 1.793, 5.263], [-10.871, -0.896, 5.263], [-12.424, 1.794, 5.262], [-7.765, -0.896, 5.262], [-9.318, 1.793, 5.263], [-4.659, 4.485, 5.261], [-6.212, 1.793, 5.263], [-1.553, 4.484, 5.261], [-3.106, 1.793, 5.262], [-1.553, 4.487, 7.176], [-4.658, -0.893, 7.176], [-3.105, 1.792, 7.179], [-7.764, -0.894, 7.179], [-13.977, -0.898, 7.181], [-6.212, 1.793, 7.18], [-10.87, -0.896, 7.182], [-12.424, 1.795, 7.18], [-9.317, 1.794, 7.181], [-4.658, 2.695, 7.733], [-1.554, 2.695, 7.735], [-12.425, 0.002, 7.737], [-7.764, 2.693, 7.737], [-10.871, 2.69, 7.74], [-3.106, -0.002, 7.743], [-9.316, -0.0, 7.741], [-6.21, -0.002, 7.743], [-0.001, 5.378, 7.744], [-4.657, 2.693, 9.655], [-1.557, 2.694, 9.659], [-12.43, 0.0, 9.666], [-7.759, 2.692, 9.666], [-3.107, -0.003, 9.677], [-10.867, 2.686, 9.672], [-9.323, -0.002, 9.676], [-6.214, -0.004, 9.678], [-13.975, 2.686, 9.679], [-3.108, 1.8, 10.224], [-6.205, 1.798, 10.228], [-0.008, 1.798, 10.231], [-9.312, 1.794, 10.244], [-10.879, -0.9, 10.246], [-12.424, 1.784, 10.271], [-7.766, -0.904, 10.275], [-4.658, 4.468, 10.291], [-1.556, 4.47, 10.293], [-3.12, 4.209, 12.652], [-5.917, 4.234, 12.675], [-0.328, 4.202, 12.682], [-8.71, -1.178, 12.719], [-11.512, 1.575, 12.727], [-8.711, 1.514, 12.754], [-11.505, -1.114, 12.756], [-0.329, 1.516, 12.779], [-5.918, 1.547, 12.78], [-3.121, 1.524, 12.788], [-1.721, 0.154, 14.914], [-7.312, 0.174, 14.92], [-4.516, 2.914, 14.92], [-10.107, 2.888, 14.928], [-12.902, 0.212, 14.928], [-4.52, 0.205, 14.924], [-12.901, 2.892, 14.934], [-10.108, 0.199, 14.941], [-7.314, 2.876, 14.942], [-1.72, 2.864, 14.94], [-3.12, 4.226, 17.046], [-0.324, 4.223, 17.053], [-0.324, 1.533, 17.035], [-11.504, -1.149, 17.05], [-8.711, -1.154, 17.049], [-5.916, 4.229, 17.051], [-5.917, 1.539, 17.036], [-3.119, 1.535, 17.026], [-11.506, 1.542, 17.054], [-8.71, 1.535, 17.043], [-1.721, 2.886, 19.155], [-1.723, 0.2, 19.155], [-12.903, 2.884, 19.161], [-12.901, 0.19, 19.168], [-7.316, 2.887, 19.16], [-7.322, 0.199, 19.166], [-4.524, 0.195, 19.15], [-4.519, 2.879, 19.154], [-10.109, 0.197, 19.164], [-10.101, 2.883, 19.169], [-3.125, 4.229, 21.257], [-0.326, 4.229, 21.277], [-0.326, 1.535, 21.28], [-11.497, -1.156, 21.28], [-8.716, -1.151, 21.288], [-5.92, 4.226, 21.275], [-5.92, 1.539, 21.275], [-3.124, 1.539, 21.259], [-11.498, 1.541, 21.282], [-8.715, 1.544, 21.293], [-1.729, 2.891, 23.356], [-1.794, 0.2, 23.392], [-12.88, 2.882, 23.39], [-12.849, 0.19, 23.371], [-7.336, 2.888, 23.399], [-7.355, 0.194, 23.385], [-4.519, 0.199, 23.386], [-4.474, 2.886, 23.384], [-10.107, 0.201, 23.407], [-10.107, 2.896, 23.452]]}, "structure_relaxed_in_r2scan": {"lattice_angstrom": [[0.0, 5.38, 0.0], [-13.977, -2.69, 0.0], [3.99, 2.892, 39.775]], "species": ["Au", "Au", "Au", "Au", "Au", "Au", "Au", "Au", "Au", "Au", "Au", "Au", "Au", "Cu", "Au", "Cu", "Cu", "Cu", "Cu", "N", "N", "N", "N", "N", "N", "N", "N", "N", "Al", "Al", "Al", "Al", "Al", "Al", "Al", "Al", "Al", "N", "N", "N", "N", "N", "N", "N", "N", "N", "Al", "Al", "Al", "Al", "Al", "Al", "Al", "Al", "Al", "N", "N", "N", "N", "N", "N", "N", "N", "N", "Al", "Al", "Al", "Al", "Al", "Al", "Al", "Al", "Al", "N", "N", "N", "N", "N", "N", "N", "N", "N", "Al", "Al", "Al", "Al", "Al", "Al", "Al", "Al", "Al", "N", "N", "N", "N", "N", "N", "N", "N", "N", "Al", "Al", "Al", "Al", "Al", "Al", "Al", "Al", "Al", "N", "N", "N", "N", "N", "N", "N", "N", "N", "Al", "Al", "Al", "Al", "Al", "Al", "Al", "Al", "Al", "N", "N", "N", "N", "N", "N", "N", "N", "N", "Al", "Al", "Al", "Al", "Al", "Al", "Al", "Al", "Al", "N", "N", "N", "N", "N", "N", "N", "N", "N", "Al", "Al", "Al", "Al", "Al", "Al", "Al", "Al", "Al", "N", "N", "N", "N", "N", "N", "N", "N", "N", "Al", "Al", "Al", "Al", "Al", "Al", "Al", "Al", "Al", "Au", "Au", "Au", "Au", "Au", "Au", "Au", "Au", "Au", "Au", "Au", "Au", "Au", "Au", "Au", "Cu", "Cu", "Cu", "Cu", "Cu", "Au", "Au", "Au", "Au", "Au", "Au", "Au", "Au", "Au", "Au", "Cu", "Au", "Cu", "Au", "Cu", "Au", "Cu", "Au", "Cu", "Au", "Au", "Au", "Au", "Au", "Au", "Au", "Au", "Au", "Au", "Au", "Cu", "Au", "Cu", "Au", "Cu", "Au", "Cu", "Au", "Cu", "Au"], "cartesian_positions_angstrom": [[-4.318, 1.325, -14.48], [-4.298, 4.033, -14.478], [-9.921, 1.338, -14.432], [-9.894, -1.357, -14.426], [-12.703, -1.36, -14.317], [-1.506, 1.323, -14.311], [-7.113, 1.345, -14.246], [-12.718, 1.334, -14.244], [-1.504, 4.019, -14.248], [-7.091, -1.34, -14.246], [-11.152, 2.708, -12.277], [-3.068, 0.029, -12.281], [-8.803, 0.027, -12.246], [-0.083, 0.123, -12.2], [-4.981, 2.694, -12.208], [-6.006, 0.011, -12.145], [-12.636, -0.091, -12.086], [-7.769, 2.707, -12.099], [-1.4, 2.604, -12.086], [-0.014, 0.0, -10.253], [-12.436, -0.003, -10.201], [-6.203, -0.002, -10.207], [-1.556, 2.685, -10.195], [-7.774, 2.686, -10.185], [-10.887, 2.689, -10.179], [-9.303, -0.001, -10.176], [-3.11, -0.001, -10.16], [-4.678, 2.688, -10.119], [-10.878, -0.886, -9.689], [-9.323, 1.8, -9.67], [-12.454, 1.789, -9.684], [-1.543, 4.476, -9.679], [-13.984, -0.91, -9.668], [-7.746, -0.907, -9.653], [-3.101, 1.8, -9.658], [-6.237, 1.776, -9.64], [-4.669, -0.889, -9.639], [-10.87, -0.894, -7.767], [-9.328, 1.794, -7.753], [-12.434, 1.794, -7.763], [-13.98, -0.903, -7.751], [-1.553, 4.482, -7.757], [-7.762, -0.898, -7.741], [-3.109, 1.793, -7.745], [-6.222, 1.787, -7.73], [-4.66, -0.895, -7.732], [-10.881, 2.692, -7.184], [-9.321, -0.0, -7.178], [-12.426, -0.0, -7.186], [-13.98, 2.688, -7.173], [-4.664, 2.686, -7.168], [-1.552, 2.69, -7.177], [-7.774, 2.688, -7.169], [-3.102, -0.001, -7.17], [-6.214, -0.003, -7.157], [-12.424, 0.0, -5.272], [-9.321, -0.0, -5.268], [-10.875, 2.691, -5.272], [-6.214, -0.002, -5.254], [-7.77, 2.689, -5.262], [-3.105, -0.001, -5.263], [-4.66, 2.688, -5.261], [-0.002, -0.001, -5.265], [-1.553, 2.69, -5.266], [0.0, 1.793, -4.691], [-10.873, -0.897, -4.691], [-12.425, 1.792, -4.69], [-7.769, -0.897, -4.686], [-9.323, 1.793, -4.689], [-4.658, 4.482, -4.686], [-6.215, 1.793, -4.686], [-1.553, 4.482, -4.687], [-3.106, 1.793, -4.688], [0.0, 1.793, -2.781], [-10.871, -0.897, -2.781], [-12.424, 1.793, -2.781], [-7.765, -0.897, -2.781], [-9.318, 1.793, -2.781], [-4.659, 4.483, -2.781], [-6.212, 1.793, -2.781], [-1.553, 4.483, -2.781], [-3.106, 1.793, -2.781], [-12.424, 0.0, -2.193], [-9.318, 0.0, -2.193], [-10.871, 2.69, -2.193], [-6.212, 0.0, -2.193], [-7.765, 2.69, -2.193], [-3.106, 0.0, -2.193], [-4.659, 2.69, -2.193], [0.0, 0.0, -2.193], [-1.553, 2.69, -2.193], [-12.424, 0.0, -0.294], [-9.318, 0.0, -0.294], [-10.871, 2.69, -0.294], [-6.212, 0.0, -0.294], [-7.765, 2.69, -0.294], [-3.106, 0.0, -0.294], [-4.659, 2.69, -0.294], [0.0, 0.0, -0.294], [-1.553, 2.69, -0.294], [0.0, 1.793, 0.294], [-10.871, -0.897, 0.294], [-12.424, 1.793, 0.294], [-7.765, -0.897, 0.294], [-9.318, 1.793, 0.294], [-4.659, 4.483, 0.294], [-6.212, 1.793, 0.294], [-1.553, 4.483, 0.294], [-3.106, 1.793, 0.294], [0.0, 1.793, 2.193], [-10.871, -0.897, 2.193], [-12.424, 1.793, 2.193], [-7.765, -0.897, 2.193], [-9.318, 1.793, 2.193], [-4.659, 4.483, 2.193], [-6.212, 1.793, 2.193], [-1.553, 4.483, 2.193], [-3.106, 1.793, 2.193], [-12.424, 0.0, 2.781], [-9.318, 0.0, 2.781], [-10.871, 2.69, 2.781], [-6.212, 0.0, 2.781], [-7.765, 2.69, 2.781], [-3.106, 0.0, 2.781], [-4.659, 2.69, 2.781], [0.0, 0.0, 2.781], [-1.553, 2.69, 2.781], [-12.423, 0.002, 4.694], [-9.318, 0.002, 4.693], [-10.87, 2.691, 4.693], [-6.212, 0.001, 4.692], [-7.765, 2.691, 4.694], [-3.106, 0.002, 4.692], [-4.659, 2.692, 4.693], [0.0, 0.002, 4.692], [-1.553, 2.691, 4.693], [0.0, 1.794, 5.268], [-10.871, -0.895, 5.269], [-12.424, 1.795, 5.268], [-7.764, -0.894, 5.268], [-9.318, 1.795, 5.268], [-4.659, 4.485, 5.267], [-6.212, 1.794, 5.268], [-1.553, 4.485, 5.267], [-3.106, 1.794, 5.267], [-1.553, 4.487, 7.179], [-4.659, -0.892, 7.18], [-3.106, 1.796, 7.18], [-7.764, -0.893, 7.181], [-13.977, -0.894, 7.182], [-6.211, 1.795, 7.182], [-10.871, -0.894, 7.184], [-12.423, 1.797, 7.183], [-9.317, 1.796, 7.182], [-4.658, 2.695, 7.751], [-1.553, 2.695, 7.751], [-12.425, 0.004, 7.755], [-7.763, 2.694, 7.753], [-10.87, 2.692, 7.757], [-3.105, 0.002, 7.757], [-9.317, 0.003, 7.756], [-6.211, 0.002, 7.759], [-0.0, 5.381, 7.758], [-4.656, 2.696, 9.665], [-1.556, 2.696, 9.664], [-12.43, 0.006, 9.672], [-7.757, 2.695, 9.668], [-3.104, 0.008, 9.676], [-10.863, 2.694, 9.676], [-9.323, 0.005, 9.675], [-6.214, 0.005, 9.68], [-13.974, 2.695, 9.677], [-3.107, 1.806, 10.25], [-6.205, 1.804, 10.253], [-0.007, 1.803, 10.254], [-9.309, 1.799, 10.266], [-10.876, -0.892, 10.268], [-12.422, 1.793, 10.286], [-7.766, -0.899, 10.287], [-4.655, 4.476, 10.303], [-1.554, 4.476, 10.3], [-3.124, 4.206, 12.626], [-5.901, 4.238, 12.663], [-0.352, 4.181, 12.665], [-8.677, -1.207, 12.704], [-11.549, 1.587, 12.72], [-8.749, 1.485, 12.751], [-11.468, -1.102, 12.753], [-0.303, 1.494, 12.774], [-5.942, 1.553, 12.778], [-3.119, 1.521, 12.784], [-1.73, 0.139, 14.884], [-7.319, 0.163, 14.89], [-4.51, 2.915, 14.894], [-10.103, 2.884, 14.899], [-12.914, 0.209, 14.902], [-4.523, 0.208, 14.915], [-12.901, 2.891, 14.929], [-10.118, 0.193, 14.937], [-7.309, 2.862, 14.932], [-1.723, 2.845, 14.933], [-3.122, 4.221, 17.016], [-0.33, 4.219, 17.009], [-0.327, 1.529, 16.997], [-11.506, -1.15, 17.004], [-8.709, -1.158, 17.012], [-5.916, 4.227, 17.006], [-5.917, 1.536, 16.993], [-3.122, 1.531, 16.989], [-11.509, 1.54, 17.009], [-8.71, 1.531, 16.998], [-1.723, 2.885, 19.109], [-1.714, 0.199, 19.115], [-12.901, 2.879, 19.11], [-12.91, 0.189, 19.121], [-7.317, 2.885, 19.116], [-7.312, 0.2, 19.121], [-4.521, 0.187, 19.107], [-4.532, 2.872, 19.112], [-10.108, 0.191, 19.109], [-10.103, 2.878, 19.118], [-3.126, 4.228, 21.197], [-0.326, 4.228, 21.233], [-0.326, 1.533, 21.236], [-11.498, -1.154, 21.21], [-8.711, -1.152, 21.222], [-5.917, 4.226, 21.234], [-5.917, 1.538, 21.24], [-3.126, 1.538, 21.203], [-11.498, 1.544, 21.218], [-8.711, 1.544, 21.234], [-1.722, 2.884, 23.286], [-1.806, 0.194, 23.323], [-12.876, 2.879, 23.322], [-12.83, 0.186, 23.298], [-7.329, 2.879, 23.343], [-7.364, 0.185, 23.321], [-4.529, 0.196, 23.328], [-4.458, 2.888, 23.327], [-10.102, 0.201, 23.328], [-10.109, 2.904, 23.368]]}}, {"contact_face": "(110)", "contact_strains_percent": [3.3, -5.1], "area_angstrom2": 66.8, "formula": "Al72Au44Cu13N72", "electron_barrier_eV": 2.19, "hole_barrier_eV": 3.42, "interface_energy_J_per_m2": 1.96, "rough_electron_barrier_at_the_opposite_face_eV": 4.49, "k_mesh": [6, 2, 1], "largest_force_eV_per_angstrom": 0.085, "relaxation_settled": true, "thickest_mixed_layer_angstrom": 0.0, "contact_atoms": 57, "contact_atoms_over_3.6_angstrom_from_the_semiconductors": 39, "structure_from_the_learned_potential": {"lattice_angstrom": [[0.0, 5.38, 0.0], [-12.424, 0.0, 0.0], [-0.39, 1.408, 37.032]], "species": ["Au", "Au", "Au", "Au", "Au", "Au", "Cu", "Cu", "Au", "Au", "Au", "Au", "Au", "Au", "Au", "Au", "Cu", "N", "N", "N", "N", "N", "N", "N", "N", "Al", "Al", "Al", "Al", "Al", "Al", "Al", "Al", "N", "N", "N", "N", "N", "N", "N", "N", "Al", "Al", "Al", "Al", "Al", "Al", "Al", "Al", "N", "N", "N", "N", "N", "N", "N", "N", "Al", "Al", "Al", "Al", "Al", "Al", "Al", "Al", "N", "N", "N", "N", "N", "N", "N", "N", "Al", "Al", "Al", "Al", "Al", "Al", "Al", "Al", "N", "N", "N", "N", "N", "N", "N", "N", "Al", "Al", "Al", "Al", "Al", "Al", "Al", "Al", "N", "N", "N", "N", "N", "N", "N", "N", "Al", "Al", "Al", "Al", "Al", "Al", "Al", "Al", "N", "N", "N", "N", "N", "N", "N", "N", "Al", "Al", "Al", "Al", "Al", "Al", "Al", "Al", "N", "N", "N", "N", "N", "N", "N", "N", "Al", "Al", "Al", "Al", "Al", "Al", "Al", "Al", "N", "N", "N", "N", "N", "N", "N", "N", "Al", "Al", "Al", "Al", "Al", "Al", "Al", "Al", "Au", "Au", "Au", "Au", "Au", "Cu", "Au", "Au", "Au", "Au", "Au", "Cu", "Au", "Cu", "Cu", "Au", "Au", "Au", "Au", "Au", "Au", "Au", "Cu", "Cu", "Cu", "Au", "Au", "Au", "Au", "Au", "Au", "Au", "Au", "Au", "Cu", "Cu", "Cu", "Au", "Au", "Au"], "cartesian_positions_angstrom": [[-6.199, 0.278, -15.074], [-6.206, 2.91, -14.654], [-10.942, 4.457, -14.573], [-1.46, 4.452, -14.556], [-9.464, 1.667, -14.532], [-2.968, 1.652, -14.531], [-4.037, 4.428, -14.288], [-8.364, 4.447, -14.273], [-12.426, 1.5, -14.243], [-7.752, 2.67, -12.369], [-4.668, 2.674, -12.366], [-6.216, 5.368, -12.383], [-10.889, 2.789, -12.3], [-1.546, 2.777, -12.298], [-9.578, 0.082, -12.271], [-2.865, 0.072, -12.269], [-0.014, 5.229, -12.156], [-12.424, 5.368, -10.211], [-6.213, 5.371, -10.222], [-7.771, 2.681, -10.193], [-4.653, 2.681, -10.19], [-10.876, 2.688, -10.137], [-9.33, 5.377, -10.139], [-1.55, 2.687, -10.134], [-3.095, 5.376, -10.136], [-6.212, 1.783, -9.696], [-7.764, 4.477, -9.694], [-4.661, 4.476, -9.692], [-12.424, 1.767, -9.666], [-9.317, 1.794, -9.656], [-3.108, 1.794, -9.653], [-10.889, 4.483, -9.642], [-1.535, 4.482, -9.641], [-6.213, 1.79, -7.77], [-7.761, 4.482, -7.767], [-4.663, 4.481, -7.766], [-12.423, 1.784, -7.743], [-9.314, 1.794, -7.743], [-3.109, 1.795, -7.741], [-10.875, 4.482, -7.732], [-1.549, 4.482, -7.73], [-6.212, -0.0, -7.187], [-9.314, 5.377, -7.181], [-4.664, 2.69, -7.182], [-7.76, 2.691, -7.183], [-3.11, 5.377, -7.18], [-10.872, 2.686, -7.172], [-1.551, 2.686, -7.172], [0.0, -0.002, -7.158], [-9.314, -0.002, -5.268], [-10.871, 2.687, -5.263], [-6.213, 5.379, -5.273], [-7.762, 2.689, -5.27], [-3.109, 5.377, -5.267], [-4.662, 2.69, -5.27], [-0.0, -0.001, -5.254], [-1.553, 2.686, -5.262], [-10.868, 4.481, -4.687], [0.0, 1.792, -4.683], [-7.764, 4.482, -4.688], [-9.316, 1.792, -4.69], [-4.661, 4.482, -4.688], [-6.212, 1.792, -4.688], [-1.555, 4.481, -4.686], [-3.108, 1.791, -4.69], [-10.871, 4.483, -2.781], [0.0, 1.793, -2.781], [-7.765, 4.483, -2.781], [-9.318, 1.793, -2.781], [-4.659, 4.483, -2.781], [-6.212, 1.793, -2.781], [-1.553, 4.483, -2.781], [-3.106, 1.793, -2.781], [-9.318, 0.0, -2.193], [-10.871, 2.69, -2.193], [-6.212, 5.38, -2.193], [-7.765, 2.69, -2.193], [-3.106, 5.38, -2.193], [-4.659, 2.69, -2.193], [0.0, 0.0, -2.193], [-1.553, 2.69, -2.193], [-9.318, 0.0, -0.294], [-10.871, 2.69, -0.294], [-6.212, 5.38, -0.294], [-7.765, 2.69, -0.294], [-3.106, 5.38, -0.294], [-4.659, 2.69, -0.294], [0.0, 0.0, -0.294], [-1.553, 2.69, -0.294], [-10.871, 4.483, 0.294], [0.0, 1.793, 0.294], [-7.765, 4.483, 0.294], [-9.318, 1.793, 0.294], [-4.659, 4.483, 0.294], [-6.212, 1.793, 0.294], [-1.553, 4.483, 0.294], [-3.106, 1.793, 0.294], [-10.871, 4.483, 2.193], [0.0, 1.793, 2.193], [-7.765, 4.483, 2.193], [-9.318, 1.793, 2.193], [-4.659, 4.483, 2.193], [-6.212, 1.793, 2.193], [-1.553, 4.483, 2.193], [-3.106, 1.793, 2.193], [-9.318, 0.0, 2.781], [-10.871, 2.69, 2.781], [-6.212, 5.38, 2.781], [-7.765, 2.69, 2.781], [-3.106, 5.38, 2.781], [-4.659, 2.69, 2.781], [0.0, 0.0, 2.781], [-1.553, 2.69, 2.781], [-9.319, 0.001, 4.693], [-10.871, 2.692, 4.694], [-6.212, 5.38, 4.69], [-7.767, 2.69, 4.694], [-3.104, 5.379, 4.69], [-4.659, 2.689, 4.688], [0.003, -0.0, 4.693], [-1.552, 2.69, 4.691], [-10.87, 4.484, 5.27], [0.0, 1.793, 5.264], [-7.766, 4.486, 5.26], [-9.321, 1.793, 5.266], [-4.658, 4.482, 5.258], [-6.211, 1.793, 5.259], [-1.551, 4.483, 5.263], [-3.106, 1.793, 5.26], [-3.107, 1.794, 7.173], [-4.656, 4.483, 7.172], [-12.424, 1.794, 7.18], [-6.211, 1.794, 7.175], [-1.548, 4.485, 7.181], [-7.765, 4.489, 7.178], [-9.323, 1.793, 7.187], [-10.864, 4.485, 7.196], [-7.766, 2.694, 7.721], [-1.556, 2.689, 7.734], [-3.105, 0.002, 7.732], [-6.206, 5.378, 7.729], [-4.657, 2.693, 7.732], [-12.422, 0.004, 7.746], [-10.878, 2.689, 7.75], [-9.31, 0.004, 7.75], [-7.763, 2.692, 9.641], [-1.567, 2.684, 9.656], [-3.104, 5.376, 9.655], [-6.2, 5.379, 9.66], [-4.67, 2.691, 9.667], [-12.413, 0.003, 9.684], [-10.89, 2.684, 9.687], [-9.299, 0.008, 9.703], [-6.219, 1.791, 10.212], [-10.861, 4.483, 10.256], [-1.555, 4.484, 10.256], [-9.322, 1.811, 10.262], [-3.117, 1.793, 10.282], [-4.653, 4.481, 10.274], [-7.74, 4.471, 10.277], [-0.027, 1.793, 10.296], [-8.654, 3.003, 12.513], [-1.017, 3.158, 12.585], [-3.792, 0.486, 12.6], [-1.103, 0.479, 12.62], [-3.713, 3.151, 12.61], [-8.641, 0.39, 12.6], [-6.325, 4.407, 12.643], [-10.998, 1.685, 12.841], [-10.942, 4.419, 12.845], [-6.297, 1.695, 12.857], [-8.647, 4.524, 14.893], [-0.357, 1.815, 14.95], [-4.565, 4.487, 14.94], [-8.671, 1.802, 14.928], [-4.527, 1.811, 14.962], [-0.376, 4.5, 15.024], [-10.71, 0.475, 16.21], [-10.7, 3.145, 16.194], [-2.476, 0.472, 16.187], [-2.468, 3.142, 16.193], [-6.603, 0.492, 16.183], [-6.623, 3.156, 16.214], [-0.377, 4.494, 17.749], [-4.538, 4.507, 17.704], [-8.662, 4.507, 17.706], [-0.381, 1.804, 17.678], [-4.522, 1.823, 17.696], [-8.672, 1.82, 17.705], [-10.762, 3.15, 19.202], [-10.741, 0.466, 19.186], [-2.427, 3.144, 19.199], [-2.451, 0.46, 19.171], [-6.599, 3.138, 19.196], [-6.596, 0.462, 19.136], [-0.388, 1.777, 20.43], [-4.44, 1.815, 20.438], [-8.75, 1.824, 20.453], [-0.387, 4.485, 20.536], [-4.521, 4.527, 20.486], [-8.669, 4.537, 20.496]]}, "structure_relaxed_in_r2scan": {"lattice_angstrom": [[0.0, 5.38, 0.0], [-12.424, 0.0, 0.0], [-0.396, 1.414, 36.879]], "species": ["Au", "Au", "Au", "Au", "Au", "Au", "Cu", "Cu", "Au", "Au", "Au", "Au", "Au", "Au", "Au", "Au", "Cu", "N", "N", "N", "N", "N", "N", "N", "N", "Al", "Al", "Al", "Al", "Al", "Al", "Al", "Al", "N", "N", "N", "N", "N", "N", "N", "N", "Al", "Al", "Al", "Al", "Al", "Al", "Al", "Al", "N", "N", "N", "N", "N", "N", "N", "N", "Al", "Al", "Al", "Al", "Al", "Al", "Al", "Al", "N", "N", "N", "N", "N", "N", "N", "N", "Al", "Al", "Al", "Al", "Al", "Al", "Al", "Al", "N", "N", "N", "N", "N", "N", "N", "N", "Al", "Al", "Al", "Al", "Al", "Al", "Al", "Al", "N", "N", "N", "N", "N", "N", "N", "N", "Al", "Al", "Al", "Al", "Al", "Al", "Al", "Al", "N", "N", "N", "N", "N", "N", "N", "N", "Al", "Al", "Al", "Al", "Al", "Al", "Al", "Al", "N", "N", "N", "N", "N", "N", "N", "N", "Al", "Al", "Al", "Al", "Al", "Al", "Al", "Al", "N", "N", "N", "N", "N", "N", "N", "N", "Al", "Al", "Al", "Al", "Al", "Al", "Al", "Al", "Au", "Au", "Au", "Au", "Au", "Cu", "Au", "Au", "Au", "Au", "Au", "Cu", "Au", "Cu", "Cu", "Au", "Au", "Au", "Au", "Au", "Au", "Au", "Cu", "Cu", "Cu", "Au", "Au", "Au", "Au", "Au", "Au", "Au", "Au", "Au", "Cu", "Cu", "Cu", "Au", "Au", "Au"], "cartesian_positions_angstrom": [[-6.187, 0.376, -15.092], [-6.204, 3.011, -14.569], [-10.906, 4.456, -14.582], [-1.475, 4.461, -14.554], [-9.528, 1.669, -14.503], [-2.906, 1.662, -14.499], [-4.047, 4.496, -14.225], [-8.335, 4.53, -14.202], [-12.421, 1.468, -14.15], [-7.81, 2.653, -12.362], [-4.6, 2.656, -12.357], [-6.209, 5.292, -12.419], [-10.888, 2.838, -12.282], [-1.541, 2.825, -12.279], [-9.622, 0.125, -12.241], [-2.814, 0.114, -12.239], [-0.01, 5.151, -12.149], [-12.425, 5.368, -10.209], [-6.213, 5.367, -10.253], [-7.774, 2.678, -10.206], [-4.653, 2.678, -10.202], [-10.877, 2.69, -10.138], [-9.333, 5.378, -10.141], [-1.55, 2.689, -10.135], [-3.094, 5.378, -10.136], [-6.213, 1.779, -9.709], [-7.763, 4.476, -9.7], [-4.663, 4.476, -9.696], [-12.425, 1.77, -9.664], [-9.319, 1.795, -9.648], [-3.108, 1.795, -9.645], [-10.889, 4.484, -9.632], [-1.537, 4.484, -9.63], [-6.213, 1.787, -7.78], [-7.761, 4.48, -7.773], [-4.665, 4.48, -7.77], [-12.424, 1.784, -7.741], [-9.315, 1.794, -7.74], [-3.11, 1.794, -7.737], [-10.875, 4.481, -7.725], [-1.55, 4.481, -7.724], [-6.213, -0.001, -7.187], [-9.313, 5.376, -7.177], [-4.667, 2.689, -7.182], [-7.759, 2.69, -7.183], [-3.113, 5.375, -7.176], [-10.873, 2.685, -7.166], [-1.552, 2.685, -7.166], [-0.001, -0.001, -7.153], [-9.313, -0.002, -5.267], [-10.87, 2.687, -5.259], [-6.213, 5.38, -5.274], [-7.761, 2.69, -5.272], [-3.111, 5.377, -5.266], [-4.664, 2.69, -5.271], [-0.0, -0.001, -5.252], [-1.554, 2.686, -5.259], [-10.868, 4.482, -4.687], [-0.0, 1.793, -4.683], [-7.763, 4.482, -4.689], [-9.315, 1.792, -4.691], [-4.662, 4.482, -4.689], [-6.212, 1.792, -4.689], [-1.556, 4.481, -4.687], [-3.11, 1.792, -4.69], [-10.871, 4.483, -2.781], [0.0, 1.793, -2.781], [-7.765, 4.483, -2.781], [-9.318, 1.793, -2.781], [-4.659, 4.483, -2.781], [-6.212, 1.793, -2.781], [-1.553, 4.483, -2.781], [-3.106, 1.793, -2.781], [-9.318, 0.0, -2.193], [-10.871, 2.69, -2.193], [-6.212, 5.38, -2.193], [-7.765, 2.69, -2.193], [-3.106, 5.38, -2.193], [-4.659, 2.69, -2.193], [0.0, 0.0, -2.193], [-1.553, 2.69, -2.193], [-9.318, 0.0, -0.294], [-10.871, 2.69, -0.294], [-6.212, 5.38, -0.294], [-7.765, 2.69, -0.294], [-3.106, 5.38, -0.294], [-4.659, 2.69, -0.294], [0.0, 0.0, -0.294], [-1.553, 2.69, -0.294], [-10.871, 4.483, 0.294], [0.0, 1.793, 0.294], [-7.765, 4.483, 0.294], [-9.318, 1.793, 0.294], [-4.659, 4.483, 0.294], [-6.212, 1.793, 0.294], [-1.553, 4.483, 0.294], [-3.106, 1.793, 0.294], [-10.871, 4.483, 2.193], [0.0, 1.793, 2.193], [-7.765, 4.483, 2.193], [-9.318, 1.793, 2.193], [-4.659, 4.483, 2.193], [-6.212, 1.793, 2.193], [-1.553, 4.483, 2.193], [-3.106, 1.793, 2.193], [-9.318, 0.0, 2.781], [-10.871, 2.69, 2.781], [-6.212, 5.38, 2.781], [-7.765, 2.69, 2.781], [-3.106, 5.38, 2.781], [-4.659, 2.69, 2.781], [0.0, 0.0, 2.781], [-1.553, 2.69, 2.781], [-9.317, -0.001, 4.693], [-10.87, 2.69, 4.695], [-6.21, 5.376, 4.69], [-7.765, 2.688, 4.695], [-3.102, 5.377, 4.692], [-4.656, 2.687, 4.688], [0.005, -0.002, 4.694], [-1.55, 2.688, 4.693], [-10.867, 4.481, 5.274], [0.002, 1.79, 5.27], [-7.764, 4.484, 5.265], [-9.32, 1.791, 5.27], [-4.655, 4.48, 5.263], [-6.208, 1.79, 5.261], [-1.547, 4.481, 5.269], [-3.103, 1.792, 5.265], [-3.104, 1.79, 7.175], [-4.653, 4.476, 7.172], [-12.421, 1.786, 7.183], [-6.205, 1.787, 7.17], [-1.543, 4.479, 7.183], [-7.76, 4.485, 7.178], [-9.32, 1.789, 7.187], [-10.86, 4.48, 7.194], [-7.758, 2.687, 7.731], [-1.551, 2.684, 7.755], [-3.101, -0.004, 7.746], [-6.201, 5.375, 7.746], [-4.655, 2.685, 7.75], [-12.416, -0.004, 7.766], [-10.875, 2.684, 7.765], [-9.306, -0.002, 7.768], [-7.748, 2.682, 9.632], [-1.558, 2.676, 9.667], [-3.098, 5.369, 9.651], [-6.19, 5.377, 9.664], [-4.668, 2.679, 9.669], [-12.4, -0.013, 9.688], [-10.884, 2.681, 9.687], [-9.291, -0.002, 9.705], [-6.216, 1.784, 10.248], [-10.847, 4.473, 10.29], [-1.553, 4.48, 10.277], [-9.312, 1.807, 10.264], [-3.109, 1.783, 10.302], [-4.64, 4.473, 10.282], [-7.727, 4.46, 10.284], [-0.015, 1.779, 10.306], [-8.681, 3.016, 12.494], [-1.051, 3.158, 12.614], [-3.817, 0.551, 12.605], [-1.122, 0.482, 12.587], [-3.746, 3.223, 12.581], [-8.675, 0.412, 12.629], [-6.356, 4.424, 12.662], [-11.035, 1.713, 12.826], [-10.952, 4.442, 12.852], [-6.325, 1.712, 12.873], [-8.63, 4.508, 14.895], [-0.37, 1.82, 14.93], [-4.584, 4.516, 14.93], [-8.647, 1.796, 14.918], [-4.549, 1.847, 14.946], [-0.384, 4.523, 15.015], [-10.696, 0.469, 16.178], [-10.699, 3.139, 16.135], [-2.49, 0.493, 16.144], [-2.485, 3.162, 16.147], [-6.61, 0.529, 16.146], [-6.617, 3.193, 16.25], [-0.393, 4.501, 17.7], [-4.53, 4.514, 17.674], [-8.667, 4.51, 17.683], [-0.386, 1.814, 17.614], [-4.525, 1.827, 17.66], [-8.677, 1.823, 17.671], [-10.764, 3.162, 19.098], [-10.758, 0.471, 19.11], [-2.429, 3.151, 19.104], [-2.442, 0.459, 19.094], [-6.609, 3.12, 19.186], [-6.601, 0.436, 19.051], [-0.39, 1.775, 20.34], [-4.41, 1.809, 20.348], [-8.783, 1.826, 20.366], [-0.39, 4.46, 20.463], [-4.521, 4.53, 20.422], [-8.685, 4.548, 20.442]]}}, {"contact_face": "(111)", "contact_strains_percent": [-5.1, -5.1], "area_angstrom2": 25.1, "formula": "Al27Au16Cu7N27", "electron_barrier_eV": 2.13, "hole_barrier_eV": 3.47, "interface_energy_J_per_m2": 1.47, "rough_electron_barrier_at_the_opposite_face_eV": 4.66, "k_mesh": [6, 6, 1], "largest_force_eV_per_angstrom": 0.074, "relaxation_settled": true, "thickest_mixed_layer_angstrom": 0.0, "contact_atoms": 23, "contact_atoms_over_3.6_angstrom_from_the_semiconductors": 16, "structure_from_the_learned_potential": {"lattice_angstrom": [[0.0, 5.38, 0.0], [-4.659, -2.69, 0.0], [0.898, -1.279, 37.212]], "species": ["Cu", "Au", "Au", "Au", "Au", "Cu", "Cu", "N", "N", "N", "Al", "Al", "Al", "N", "N", "N", "Al", "Al", "Al", "N", "N", "N", "Al", "Al", "Al", "N", "N", "N", "Al", "Al", "Al", "N", "N", "N", "Al", "Al", "Al", "N", "N", "N", "Al", "Al", "Al", "N", "N", "N", "Al", "Al", "Al", "N", "N", "N", "Al", "Al", "Al", "N", "N", "N", "Al", "Al", "Al", "Au", "Au", "Au", "Cu", "Au", "Au", "Au", "Cu", "Cu", "Au", "Au", "Au", "Cu", "Au", "Au", "Au"], "cartesian_positions_angstrom": [[-0.146, -0.068, -14.79], [-2.451, 1.301, -14.369], [-0.092, 2.579, -14.35], [-2.381, 3.991, -14.008], [-4.498, -2.58, -12.295], [-1.528, 2.362, -12.095], [-3.332, 0.195, -12.087], [-1.551, 2.673, -10.206], [-3.113, 0.003, -10.197], [-4.657, -2.693, -10.142], [-1.565, -0.91, -9.704], [-4.658, -0.89, -9.656], [-3.096, 1.785, -9.654], [-1.558, -0.903, -7.767], [-4.658, -0.896, -7.742], [-3.103, 1.791, -7.741], [-0.005, -0.004, -7.186], [-3.102, -0.003, -7.178], [-1.552, 2.691, -7.176], [-3.104, -0.003, -5.267], [-0.002, -0.003, -5.27], [-1.553, 2.689, -5.266], [-0.0, 1.791, -4.691], [-1.553, 4.481, -4.687], [-3.107, 1.791, -4.691], [0.0, 1.793, -2.781], [-1.553, 4.483, -2.781], [-3.106, 1.793, -2.781], [-3.106, 0.0, -2.193], [0.0, 0.0, -2.193], [-1.553, 2.69, -2.193], [-3.106, 0.0, -0.294], [0.0, 0.0, -0.294], [-1.553, 2.69, -0.294], [0.0, 1.793, 0.294], [-1.553, 4.483, 0.294], [-3.106, 1.793, 0.294], [0.0, 1.793, 2.193], [-1.553, 4.483, 2.193], [-3.106, 1.793, 2.193], [-3.106, 0.0, 2.781], [0.0, 0.0, 2.781], [-1.553, 2.69, 2.781], [-3.106, 0.001, 4.693], [-0.0, 0.0, 4.686], [-1.553, 2.69, 4.694], [0.001, 1.79, 5.26], [-1.55, 4.485, 5.26], [-3.109, 1.795, 5.261], [-3.11, 1.797, 7.18], [-4.658, -0.902, 7.18], [-1.546, -0.891, 7.18], [-1.552, 2.692, 7.725], [-3.105, 0.001, 7.728], [0.001, 0.001, 7.754], [-1.552, 2.691, 9.642], [-3.105, 0.001, 9.649], [-4.659, 2.69, 9.721], [-0.002, 1.813, 10.252], [-1.568, 4.472, 10.253], [-3.088, 1.787, 10.253], [-2.357, 1.355, 12.706], [-2.309, 4.04, 12.705], [-4.667, -0.032, 12.708], [-4.663, 2.685, 12.966], [-1.558, 0.012, 15.286], [-3.869, -1.357, 15.284], [-3.899, 1.328, 15.293], [-1.556, 2.687, 15.414], [-3.111, 0.004, 17.787], [-3.111, 2.693, 17.815], [-0.776, 1.348, 17.797], [-0.783, 4.041, 17.822], [-4.662, 2.677, 20.28], [-4.657, -0.03, 20.306], [-2.325, 4.015, 20.338], [-2.331, 1.322, 20.284]]}, "structure_relaxed_in_r2scan": {"lattice_angstrom": [[0.0, 5.38, 0.0], [-4.659, -2.69, 0.0], [0.917, -1.313, 37.125]], "species": ["Cu", "Au", "Au", "Au", "Au", "Cu", "Cu", "N", "N", "N", "Al", "Al", "Al", "N", "N", "N", "Al", "Al", "Al", "N", "N", "N", "Al", "Al", "Al", "N", "N", "N", "Al", "Al", "Al", "N", "N", "N", "Al", "Al", "Al", "N", "N", "N", "Al", "Al", "Al", "N", "N", "N", "Al", "Al", "Al", "N", "N", "N", "Al", "Al", "Al", "N", "N", "N", "Al", "Al", "Al", "Au", "Au", "Au", "Cu", "Au", "Au", "Au", "Cu", "Cu", "Au", "Au", "Au", "Cu", "Au", "Au", "Au"], "cartesian_positions_angstrom": [[-0.156, -0.104, -14.742], [-2.471, 1.295, -14.41], [-0.094, 2.539, -14.299], [-2.361, 3.987, -13.973], [-4.337, -2.464, -12.258], [-1.571, 2.291, -12.088], [-3.338, 0.228, -12.089], [-1.553, 2.674, -10.209], [-3.114, 0.007, -10.204], [-4.656, -2.691, -10.154], [-1.565, -0.907, -9.706], [-4.66, -0.888, -9.647], [-3.099, 1.787, -9.641], [-1.557, -0.9, -7.77], [-4.659, -0.895, -7.74], [-3.105, 1.792, -7.736], [-0.006, -0.003, -7.178], [-3.102, -0.003, -7.173], [-1.553, 2.694, -7.172], [-3.104, -0.002, -5.264], [-0.003, -0.002, -5.266], [-1.553, 2.692, -5.263], [-0.001, 1.792, -4.691], [-1.553, 4.483, -4.686], [-3.107, 1.793, -4.692], [0.0, 1.793, -2.781], [-1.553, 4.483, -2.781], [-3.106, 1.793, -2.781], [-3.106, 0.0, -2.193], [0.0, 0.0, -2.193], [-1.553, 2.69, -2.193], [-3.106, 0.0, -0.294], [0.0, 0.0, -0.294], [-1.553, 2.69, -0.294], [0.0, 1.793, 0.294], [-1.553, 4.483, 0.294], [-3.106, 1.793, 0.294], [0.0, 1.793, 2.193], [-1.553, 4.483, 2.193], [-3.106, 1.793, 2.193], [-3.106, 0.0, 2.781], [0.0, 0.0, 2.781], [-1.553, 2.69, 2.781], [-3.105, 0.001, 4.696], [0.001, 0.002, 4.688], [-1.552, 2.691, 4.696], [0.001, 1.791, 5.266], [-1.548, 4.486, 5.266], [-3.109, 1.797, 5.265], [-3.111, 1.8, 7.178], [-4.657, -0.902, 7.18], [-1.544, -0.89, 7.18], [-1.552, 2.692, 7.738], [-3.104, 0.004, 7.738], [0.003, 0.003, 7.776], [-1.551, 2.692, 9.638], [-3.102, 0.005, 9.64], [-4.654, 2.694, 9.73], [0.002, 1.823, 10.262], [-1.57, 4.474, 10.259], [-3.081, 1.785, 10.272], [-2.335, 1.426, 12.707], [-2.254, 4.11, 12.694], [-4.623, 0.01, 12.673], [-4.625, 2.745, 12.978], [-1.554, 0.028, 15.299], [-3.866, -1.331, 15.289], [-3.891, 1.35, 15.298], [-1.552, 2.703, 15.422], [-3.117, -0.009, 17.716], [-3.119, 2.684, 17.785], [-0.784, 1.336, 17.783], [-0.786, 4.026, 17.809], [-4.707, 2.608, 20.257], [-4.71, -0.099, 20.292], [-2.372, 3.949, 20.282], [-2.386, 1.253, 20.191]]}}], "run_times": ["structure search with the learned potential PET-MAD, 3 runs (77 to 241 atoms): 412 to 968 s each on 16 vCPUs (AMD EPYC, Intel Xeon).", "r²SCAN relaxation in our DFT code, 3 runs (77 to 241 atoms): 169 to 983 s each on 16 vCPUs (AMD EPYC, Intel Xeon).", "r²SCAN single point in our DFT code (241 atoms): 4,360 s on 16 vCPUs (AMD EPYC).", "r²SCAN single point in our DFT code, 2 runs (77 to 201 atoms): 71 to 300 s each on 16 vCPUs (AMD EPYC, Intel Xeon)."]}